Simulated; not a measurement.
{"formula": "BaLa2Sc2O7", "space_group": "P4_2/mnm", "property": "spin–orbit splittings at the band edges", "method": {"name": "r²SCAN with spin–orbit coupling", "program": "dft", "known_error": "In our tests on 11 semiconductors with no atom heavier than tellurium, r²SCAN's split-off energies were typically 5% under the measured ones (in Carrier and Wei, arXiv:cond-mat/0403409), while its gaps are usually too narrow, and its spin splittings have had only one test against measurement (Sakano et al., arXiv:1205.3005)."}, "notes": ["The bands, and so the gap, were made self-consistent with spin–orbit coupling, with no atom moved.", "The crystal has an inversion, which with time reversal keeps every level twofold, so no band's spins are split.", "The remaining notes are on the crystal's structure and ground state.", "The gap in r²SCAN is typically 20 to 30% too narrow, by our tests."], "values": {"r²SCAN_gap_without_the_coupling_eV": 4.24, "r²SCAN_gap_with_the_coupling_eV": 4.22, "valence_top_at": "Γ", "conduction_bottom_at": "Γ", "valence_spin_splitting_meV": 0, "valence_spin_splitting_coefficient_α_eV_Å": 0, "conduction_spin_splitting_meV": 0, "conduction_spin_splitting_coefficient_α_eV_Å": 0}, "structure": {"cell": {"a": 5.824, "c": 20.663}, "sites": [["Ba", "4f", 0.2418, 0.2418, 0], ["La", "8j", 0.23, 0.23, 0.1836], ["Sc", "8j", 0.2443, 0.2443, 0.4007], ["O", "4e", 0, 0, 0.0942], ["O", "4e", 0, 0, 0.376], ["O", "4g", 0.2813, 0.7187, 0], ["O", "8h", 0, 0.5, 0.11], ["O", "8j", 0.305, 0.305, 0.2921]], "relaxed_in": "r²SCAN", "starting_structure": "a calculated one from the Materials Project"}, "ground_state": {"method": "r²SCAN", "program": "dft", "energy_above_hull_meV_per_atom": 0, "magnetic_order": "none"}, "notes_on_the_results": {"notes": ["Without the coupling, neither edge is a threefold level that lies clear of the other bands, so no split-off energy is given."]}, "run_times": {"this_property": ["r²SCAN+SOC single point with band energies (48 atoms, 16 k-points, with a search for the band edges): 76 min on 16 vCPUs (AMD EPYC)."]}}